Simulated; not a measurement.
{"formula": "LaCoNiP2", "space_group": "I-4m2", "property": "optical response and colour of a metal", "method": {"name": "r²SCAN", "program": "dft", "known_error": "In our tests on 21 metals, its reflectance near 633 nm missed the measured one by 4 percentage points in the median, but by 19 to 28 in copper, TiN and AuAl₂, and in an earlier test by 38 in VN."}, "notes": ["The spectrum is that of independent particles, without local fields or spin–orbit coupling. The free electrons' damping isn't calculated, but taken as 0.1 eV. The transitions between bands are smeared by 0.1 eV, and their lifetimes, which would smooth peaks and dips, are left out.", "A reflectance is a flat surface's at normal incidence, and the colour is that of its mirror reflection in daylight. They and ε are means over polarisations. The film is free-standing and has that mean ε, and the sunlight is AM1.5G. The sphere is far smaller than the wavelength, and a value for a range is a mean over photon energy.", "These are the figures of the magnetic order that is given, and can change much with that order. The plasma energy and colour can be far off if the moments are false. r²SCAN misplaces the f levels of La, so the transitions from or to them are unreliable.", "The lowest plasmon is taken as the first energy at which ε₁ rises through zero with an ε₂ under 2, or under 5 if that zero is sharp. The strongest peak of energy loss can lie far higher. Over 8 eV ε₁ often grazes zero, so the plasmon can be many eV wide, and another zero could have counted. Its energy hasn't been tested against measurement.", "The remaining notes are on the crystal's structure and ground state.", "r²SCAN puts the magnetic metals Cr, Fe and Co too low in energy beside many of their compounds, so one that has been made can seem unstable, most of all where that element is among its competing phases.", "r²SCAN can give a metal moments that are too large, or that the real one lacks, and can choose the wrong order."], "values": {"unscreened_plasma_energy_of_free_electrons_eV": 4.03, "least_unscreened_plasma_energy_over_polarisations_eV": 3.89, "polarisation_of_plasmon_and_onset": "none, as they are those of the mean ε", "lowest_plasmon_eV": 16.26, "interband_onset_eV": null, "reflectance_percent": {"450 nm": 43, "550 nm": 44, "633 nm": 50, "650 nm": 51}, "permittivity_at_633_nm": {"ε1": -0.66, "ε2": 14}, "interband_ε2": {"0.5 eV": 55, "0.75 eV": 39, "1 eV": 25, "1.25 eV": 20, "1.5 eV": 17, "2 eV": 14, "3 eV": 9.8, "5 eV": 9.3}, "plasmonic_quality_−ε1/ε2_at_633_nm": 0.05, "colour_CIELAB": {"L*": 73, "a*": 5, "b*": 4, "C*": 6}, "sunlight_absorbed_by_an_opaque_piece_percent": 46, "daylight_through_a_10_nm_film_percent": 35, "width_of_hyperbolic_range_eV": 0.0, "absorption_of_a_small_sphere_in_water_um2_per_um3": {"400 to 700 nm": 20, "700 to 1350 nm": 6.9}, "mean_interband_ε2_from_800_to_2500_nm": 29}, "structure": {"cell": {"a": 3.809, "c": 11.115}, "sites": [["La", "2a", 0, 0, 0], ["Co", "2c", 0, 0.5, 0.25], ["Ni", "2d", 0, 0.5, 0.75], ["P", "4e", 0, 0, 0.3554]], "relaxed_in": "r²SCAN", "starting_structure": "a calculated one from the Alexandria database"}, "ground_state": {"method": "r²SCAN", "program": "dft", "energy_above_hull_meV_per_atom": 10, "magnetic_order": "ferromagnetic"}, "notes_on_the_results": {"notes": ["The free electrons' plasma energy is 4.03 eV (4.1 across c and 3.9 along c). The mean ε₁ first rises through zero at 2.25 eV, but with an ε₂ of 11 that is too damped to count as a plasmon. The lowest zero that is sharp, or has little loss, is the plasmon at 16.26 eV.", "Up to 8 eV, the mean ε₂ of the transitions between bands has local peaks of 9.7 at 4.5 eV and 7.7 at 7.4 eV. It is already over 1 at 0.3 eV, the lowest energy that is looked at, so no onset is given. A clear window, in which it stays under 1 just above the plasmon, is looked for only where the plasmon lies under 5 eV.", "At 633 nm, by axis, ε is 0.92 + 17i across c and −3.8 + 8.3i along c.", "Between 0.5 and 5 eV, a small sphere of it in water absorbs with its most prominent peak at 3.80 eV, where its cross-section for each volume is 38 μm² per μm³ and ε is 0.07 + 7.0i for the polarisation that absorbs most. By 5 eV that cross-section has risen further, to 47. The sphere's plasmon needs ε₁ near −3.5 and a small ε₂.", "From 5.53 eV to 7.38 eV, ε₁ is negative for one polarisation and positive for another, and that is the widest of several such stretches. But to count as hyperbolic it has to be larger in size than ε₂ in both, and no such range is 0.05 eV wide. Within that stretch it comes nearest at 6.08 eV, where ε is 1.8 + 5.3i across c and −2.2 + 6.9i along c."]}, "run_times": {"this_property": ["r²SCAN single point with independent-particle optics (5 atoms, 1,200 k-points, 300-point k-mesh for the optics, 77 bands, k·p interpolation between the k-points, spin-polarised): 1.7 min on 4 vCPUs (AMD EPYC)."]}}